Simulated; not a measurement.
{"formula": "Cu3VTe3Se", "space_group": "R3m", "property": "electric field gradients and quadrupole couplings", "method": {"name": "r²SCAN", "program": "dft", "known_error": "In our tests on 74 crystals, 83 quadrupole couplings of various elements lay typically 10% from the measured ones, and within 25% four times in five, though small ones can be far off."}, "notes": ["The gradients are for atoms at rest. Vzz is the tensor's principal value of largest size. A coupling is the size of eQVzz/h, for the isotope's tabulated quadrupole moment Q (Stone, IAEA, INDC(NDS)-0833, 2021).", "Spin–orbit coupling is left out, which can move the gradients at and beside Te. In our tests it moved some heavy elements' by next to nothing, and Bi's in Bi₂Se₃ by over half.", "The remaining notes are on the crystal's structure and ground state.", "r²SCAN puts Cu's and Ag's filled d levels too high, so such a compound's gap is typically 0.6 to 1.1 eV too narrow, and can close."], "values": {"sites": {"Cu": {"Vzz_1e21_V_per_m2": -1.41, "asymmetry": 0.0, "Vzz_axis": "at 49° to its shortest bond (to Se)", "isotope": "63Cu", "quadrupole_coupling_size_MHz": 7.5, "highest_NQR_line_MHz": 3.75}, "V": {"Vzz_1e21_V_per_m2": -0.68, "asymmetry": 0.0, "isotope": "51V", "quadrupole_coupling_size_MHz": 0.849, "highest_NQR_line_MHz": 0.182}, "Te": {"Vzz_1e21_V_per_m2": -4.11, "asymmetry": 0.29}, "Se": {"Vzz_1e21_V_per_m2": -6.0, "asymmetry": 0.0}}}, "structure": {"cell": {"a": 8.174, "c": 10.265}, "sites": [["Cu", "9b", 0.1638, 0.8362, 0], ["V", "3a", 0, 0, 0.1662], ["Te", "9b", 0.1704, 0.8296, 0.2496], ["Se", "3a", 0, 0, 0.9379]], "relaxed_in": "r²SCAN", "starting_structure": "a calculated one from the Materials Project"}, "ground_state": {"method": "r²SCAN", "program": "dft", "energy_above_hull_meV_per_atom": 2, "magnetic_order": "none"}, "notes_on_the_results": {"notes": ["Among the atoms of Cu, Vzz lies along 3 different directions.", "By Löwdin's projections, Cu's d orbitals hold 9.75 electrons, and dxy + dx²−y² − (dxz + dyz)/2 − dz² is +0.02, with z along the axis of Vzz. These counts move charge from anions to cations, so they compare only between sites with like neighbours, and to about 0.03 electron. A positive imbalance makes Vzz more positive, but uneven p orbitals, which aren't counted, often outweigh it."]}, "run_times": {"this_property": ["r²SCAN single point with electric field gradients (8 atoms, 200 k-points): 22 s on 4 vCPUs (AMD EPYC).", "r²SCAN single point (8 atoms, 200 k-points): 25 s on 4 vCPUs (AMD EPYC).", "Together these used 3.1 vCPU-minutes."]}}